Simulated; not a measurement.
{"formula": "Tl2CaO4", "space_group": "Cmcm", "property": "Bader charges", "method": {"name": "r²SCAN, with Bader's analysis of the density", "program": "our DFT code", "known_error": "In our tests on over 100 crystals, our DFT code's and VASP's mean charges of an element differed by 0.01 e in the median, and by about 0.3 e at most, in perchlorates, where our DFT code's match a calculation with all the electrons."}, "notes": ["A Bader charge is not an oxidation state: in a salt it's usually smaller, and in an alloy it also counts how the atoms share the space.", "Our own script averages the atoms' charges, and gives any maximum of the density on a bond between two like atoms of a non-metal or metalloid to those atoms.", "The values leave out spin–orbit coupling."], "caution": "The crystal's structure or ground state is in some doubt; see the notes after the results.", "values": {"mean_charges_e": {"Tl": 1.54, "Ca": 1.61, "O": -1.17}, "mean_basin_volumes_Å3": {"Tl": 15.6, "Ca": 11.8, "O": 13.5}}, "structure": {"cell": {"a": 3.335, "b": 11.074, "c": 10.51}, "sites": [["Tl", "8f", 0, 0.3655, 0.072], ["Ca", "4c", 0, 0.1089, 0.25], ["O", "4a", 0, 0, 0], ["O", "4c", 0, 0.4619, 0.25], ["O", "8f", 0, 0.2804, 0.617]], "relaxed_in": "r²SCAN", "starting_structure": "a measured one from the Crystallography Open Database"}, "ground_state": {"method": "r²SCAN", "program": "our DFT code", "energy_above_hull_meV_per_atom": 0, "magnetic_order": "none"}, "notes_on_the_results": {"notes": ["The remaining notes are on the crystal's structure and ground state.", "In r²SCAN, a gap as narrow as this crystal's is often half the real one, or less."]}, "run_times": {"this_property": ["Our DFT code, r²SCAN single point with Bader charges (14 atoms, 192 k-points): 13 s on 4 vCPUs (AMD EPYC)."]}}